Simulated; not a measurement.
{"formula": "FeS2", "space_group": "Pa-3", "property": "the electronic and static permittivities, Born charges and optical vibrations at Γ", "method": {"name": "the dielectric response, starting from the crystal as relaxed in r²SCAN", "program": "our DFT code", "run_in": "r²SCAN", "as_run": ["Our DFT code calculated the response to a field and the vibrations at Γ by perturbation theory in r²SCAN, for the relaxed crystal."], "by_quantity": ["birefringence: r²SCAN, of the electrons alone, at long wavelengths; in size", "refractive index: r²SCAN, of the electrons alone, at long wavelengths"], "in_general": "Perturbation theory gives the electronic permittivity and, except in most magnets, the Born charges. Where it can't take the ground state's functional, another stands in. Harmonic vibrations give the ions' part. Against measurements, r²SCAN's electronic permittivity was typically 5% off (HSE06's 2%), at worst 31% high or 66% low, and the top frequency 3%. Across 120 crystals, r²SCAN's static permittivity was typically 4% off below 20, and 21% above. Our DFT code gives the electrons' response and force constants. A repeat uses VASP. Our own scripts take slopes where runs give only forces or Berry phases, impose symmetry and sum rules, find the modes, and apply Gonze and Lee's formulas.", "caveats": ["In our tests r²SCAN's ε∞ was 7% above measurement in GaAs, but 29% in Cu₂O, whose band edge has d states."]}, "notes": ["Our DFT code calculated the response to a field and the vibrations at Γ by perturbation theory in r²SCAN, for the relaxed crystal."], "caution": "Some of these results are doubtful; see the notes after them.", "values": {"electronic_permittivity": 15.12, "static_permittivity": 18.5, "refractive_index": 3.889, "birefringence": 0, "lowest_optical_vibration_at_Γ_in_cm⁻¹": 219, "highest_vibration_at_Γ_without_the_longitudinal_shift_in_cm⁻¹": 448, "highest_vibration_at_Γ_with_the_longitudinal_shift_in_cm⁻¹": 448}, "structure": {"cell": {"a": 5.403}, "sites": [["Fe", "4a", 0, 0, 0], ["S", "8c", 0.385, 0.385, 0.385]], "relaxed_in": "r²SCAN", "starting_structure": "a measured one from the Crystallography Open Database"}, "notes_on_the_results": {"notes": ["Electronic permittivity ε∞, with the ions held: 15.12. Well below the gap and above the vibrations, the mean gives a refractive index of 3.889. In r²SCAN, whose gaps are usually too narrow, the least direct gap is only 0.99 eV, so the index and the figures that follow from it may be too large. In our tests r²SCAN's ε∞ was 7% above measurement in GaAs, but 29% in Cu₂O, whose band edge has d states.", "Born charges in e, as means over directions: Fe −3.50 (principal values −3.97, −3.26 and −3.26), S +1.75 (principal values +1.63, +1.63 and +2.00).", "Static permittivity, with the ions free and the cell held: 18.5. Of the 3.37 that the ions add to the mean, 2.88 comes from the vibration at 402 cm⁻¹ (kinetic energy 55% Fe and 45% S). The lowest vibration that adds 0.1 or more is at 288 cm⁻¹ (82% Fe and 18% S), and adds 0.11. The polar vibrations' mean frequency, weighted by what each adds and taken over inverse squares, is 391 cm⁻¹.", "Optical vibrations at Γ, without the longitudinal shift, in cm⁻¹: 219, 221* (×3), 247 (×2), 288* (×3), 342, 347 (×2), 352* (×3), 355 (×3), 369 (×2), 377* (×3), 384 (×3), 396, 402* (×3), 448 (×3). Those marked * are infrared-active. The lowest one's kinetic energy is 71% Fe and 29% S, and the highest one's 100% S. With the field that a long polar wave brings, the polar vibrations reach 440 cm⁻¹ at most, so the highest frequency is still the 448 of one that isn't polar."], "on_the_method": {"caveats": ["In r²SCAN, whose gaps are usually too narrow, the least direct gap is only 0.99 eV, so the index and the figures that follow from it may be too large."]}}, "run_times": {"this_calculation": ["Our DFT code, r²SCAN DFPT Γ-point phonons, permittivity and Born charges with their ground state (12 atoms, 128 k-points, 128-point k-mesh for the field's response in a reduced basis, 768-point k-mesh for the sum of the electric susceptibility): 4.2 min on 16 vCPUs (Intel Xeon)."]}}